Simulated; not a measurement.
{"subject": "A step of wet etching: the Si–O bond of Si(OH)₃–OAs(OH)₂, attacked in water by H₃O⁺ (hydrolysis), with 3 further water molecules", "context": "The cluster is a free molecule that stands for one site of arsenic-doped oxide, with no lattice to hold it. The etchant is met in acid baths. Clusters and etchants are crossed systematically, so this needn't be a workable etch, and one step's rate isn't a film's etch rate.", "cluster_smiles": "O[As](O)[O:2][Si:1](O)(O)O", "etchant_smiles": "[OH3+:3]", "numbered_atoms": "1 is the centre, 2 leaves it, and 3 or an atom like it attacks. Protons on N, O, S and halogens are free to move, so the names are of the starting forms.", "total_charge": 1, "method": {"search": "A learned potential (OrbMol-v2), with a correction for the solvent that we fitted to DFT, searched at random for the complexes, intermediates and saddles, with protons passing directly or by way of the other molecules. It kept only paths on which the named etchant breaks the named bond, though a water may bind the centre too, and which leave the cluster's other bonds whole. So an attack by another of the molecules, on another bond or on a capping group may be faster. Most of that search ran on a quicker network that we taught to copy the potential, which then refined the lowest. All structures are closed shells, so no path by way of radicals, or of the solid's own electrons and holes, was searched.", "structures_and_vibrations": "B3LYP-D4 in PySCF, in a C-PCM continuum of water with SMD's radii (but at least 2 Å for metals), then converged the lowest candidates, followed each saddle downhill to both its ends by relaxations in short steps, and gave the vibrations, by differences of its forces. Its basis is def2-SVP on H to F, and def2-TZVP on heavier atoms without the main groups' f functions, with diffuse functions on N, chalcogens and halogens. Every structure, vibration and energy here is from DFT or beyond. ", "energies": "Final energies are single points by PySCF, in the def2-TZVPD basis with density fitting, in SMD's continuum of water at 25 °C, with SMD18's radii for Br and I and at least 2 Å for each metal. Elements past Kr have def2's scalar-relativistic core potentials, and there is no other relativity, no spin–orbit coupling and no counterpoise correction. The second continuum is C-PCM, with 1.2 times the van der Waals radii (1.32 Å for H, and at least 2.4 Å for metals) and no surface tensions. The values in a vacuum are on the same structures. There most ions with two or more negative charges don't bind their last electrons, which only the basis holds in. CCSD(T) is a composite estimate of its basis limit in a vacuum, with ωB97M-V's solvation energy added: Hartree–Fock in quadruple zeta, MP2's correlation extrapolated from triple and quadruple zeta (both by PySCF), and Psi4's DLPNO-CCSD(T) less its local MP2 in triple zeta, with its normal cut-offs, but for a tight one on pairs and looser ones on triples. The bases are jun-cc-pV(n+d)Z for H, B to F and Al to Cl, cc-pwCVnZ for the d block, and aug-cc-pwCVnZ less its highest diffuse shell for the heavier p block, with core potentials from Cu on. The d block's outer cores and the heavier p block's d shells are correlated, and other cores are frozen. On 14 small reactions of ours, the local approximation was 0.014 eV (0.6% of their mean size) from canonical CCSD(T) on average, and at most 0.04 eV (3%), and bound every complex a little too weakly.", "charges_and_bond_orders": "Charges, Wiberg's bond orders (both in intrinsic atomic orbitals) and frontier levels are ωB97M-V's in SMD. Atoms are numbered by their lines in that point's own structure, and angles are in degrees.", "free_energies": "A free energy adds to each method's energy the zero-point and thermal terms of a rigid rotor and harmonic oscillator, with Grimme's free-rotor entropy for soft modes, at 1 mol/L. Each state is the lowest arrangement that was found for it, with no symmetry number or entropy of conformers, so values are for one bond. Changes of conformer and of hydrogen bonds, the moves of protons away from an intermediate's centre or within the reactants' and products' complexes, and a metal's uptake of water are all taken to be fast.", "barriers_and_rates": "The barrier is the largest rise in free energy along the path, from the separate reactants, their complex, or any intermediate that is reached before that rise's top. B3LYP-D4, with estimated thermal terms, judges which minima off the path are so reached. But where such a minimum seemed deep enough to raise the barrier, and its way in lay within about 30 kJ/mol of that top, ωB97M-V at 25 °C settles it for all methods. Every method's barrier is along the path that is lowest by ωB97M-V, which needn't be its own lowest. Rates are Eyring's, with no tunnelling or recrossing. The continuum is that of pure water at 25 °C at every temperature, which is a rough stand-in for a hot or concentrated bath, and its own entropy is counted in the energy. Bringing molecules together costs a gas's entropy here, so a barrier from the separate reactants probably grows too fast with temperature, by roughly 15 kJ/mol in 100 K, and these rates give no reliable activation energy."}, "known_errors": "These calculations missed their check against measurements, in every method. On 31 measured rates of molecules in water, ωB97M-V's barriers are 13 kJ/mol (17%) off on average, which is over a hundredfold in rate. It orders 49 of 53 clearly different pairs of molecules' rates rightly, but its differences are about as far off as the measured ones are large. Against 19 etch rates of Si, Ge and their compounds, each taken as one site's barrier, it's 27 kJ/mol (30%) off, and orders only 16 of 21 clear pairs rightly, so it doesn't predict selectivities. Its 22 activation energies are 30 kJ/mol (51%) too low on average. No molecule tested an oxidation, fluoride's attack on Si, or any bond of Si or Ge but Si–O, and nothing tested HfO₂, ZrO₂, a low-k film or any III–V compound but AlN. For Si–O bonds, ωB97M-V's barriers are 13 kJ/mol (19%) too high on average for four methylsiloxanes with H₃O⁺ and OH⁻, but 30 (30%) too low against six etch rates of silica. H₃O⁺ has to stay beside the bond, and one of its own few waters attacks, so its barrier is probably higher than in a bath. Water's own path also runs in such a bath, so a barrier above water's doesn't mean that this etchant slows the step. In our own tests, three new searches in place of the one, with an earlier and less thorough way of following them up, moved 102 barriers by 4 kJ/mol (6%) on average, 13 of them by over 10, and by at most 26. Converging and vibrating the structures again in a triple-zeta basis on every atom moved 21 smaller cases' barriers by 1.2 kJ/mol (1.4%) on average, and by at most 4. The forces leave out the grid's response. Adding it, on a finer grid, moved 34 structures' free energies by 0.3 kJ/mol on average (0.4% of a typical barrier), and by at most 3.", "separate_reactants": {"about": "The zero of every level is the cluster alone at 1 mol/L, and the etchant together with its waters at 1 mol/L, each in the continuum.", "cluster": {"centre": "Si5", "centre's_charge": 1.93, "centre's_neighbours": [{"atoms": "Si5–O4", "group": "O(As), which leaves", "length_ang": 1.64, "bond_order": 0.74, "charge": -0.97, "hydrogen_bonds_accepted": 0}, {"atoms": "Si5–O6", "group": "OH", "length_ang": 1.634, "bond_order": 0.75, "charge": -0.92, "hydrogen_bonds_accepted": 0, "angle_from_the_leaving_atom": 111}, {"atoms": "Si5–O7", "group": "OH", "length_ang": 1.636, "bond_order": 0.74, "charge": -0.92, "hydrogen_bonds_accepted": 0, "angle_from_the_leaving_atom": 112}, {"atoms": "Si5–O8", "group": "OH", "length_ang": 1.639, "bond_order": 0.75, "charge": -0.94, "hydrogen_bonds_accepted": 0, "angle_from_the_leaving_atom": 108}], "highest_filled_eV": -10.252, "lowest_empty_eV": 0.739}, "etchant_with_its_waters": {"molecules": "H₃O⁺ + 3 H₂O", "highest_filled_eV": -12.24, "imaginary_modes_counted_as_real_per_cm": ["30i"]}}, "mechanism": "associative: the centre takes a new group, and the bond breaks afterwards", "lowest_path_found": [{"point": "the reactants' complex", "molecules": "AsSiH₅O₆ + H₃O⁺ + 3 H₂O", "energy_without_thermal_terms_by_ωB97M-V_kJ_per_mol": -51.3, "centre": "Si5", "centre's_charge": 1.93, "centre's_neighbours": [{"atoms": "Si5–O4", "group": "O(As), which leaves", "length_ang": 1.639, "bond_order": 0.72, "charge": -0.95, "hydrogen_bonds_accepted": 0}, {"atoms": "Si5–O6", "group": "OH", "length_ang": 1.631, "bond_order": 0.76, "charge": -0.94, "hydrogen_bonds_accepted": 0, "angle_from_the_leaving_atom": 106}, {"atoms": "Si5–O7", "group": "OH", "length_ang": 1.634, "bond_order": 0.75, "charge": -0.91, "hydrogen_bonds_accepted": 0, "angle_from_the_leaving_atom": 112}, {"atoms": "Si5–O8", "group": "OH", "length_ang": 1.632, "bond_order": 0.76, "charge": -0.93, "hydrogen_bonds_accepted": 0, "angle_from_the_leaving_atom": 112}]}, {"point": "saddle 1", "what": "Between the two ends of its descents, Si5–O12 forms and H18 moves from O11 to O4.", "unstable_mode_per_cm": "108i", "that_mode_mostly_changes": ["Si5–O12"], "free_energy_at_25_C_kJ_per_mol": {"ωB97M-V": 72.5, "PBE0-D3(BJ)": 75.5, "r²SCAN-D4": 72.4, "LC-ωPBE-D3(BJ)": 79.0, "ωB97M-V in C-PCM": 73.8}, "energy_without_thermal_terms_by_ωB97M-V_kJ_per_mol": 1.8, "centre": "Si5", "centre's_charge": 1.89, "centre's_neighbours": [{"atoms": "Si5–O4", "group": "OH(As), which leaves", "length_ang": 1.763, "bond_order": 0.53, "charge": -0.8, "hydrogen_bonds_accepted": 0}, {"atoms": "Si5–O6", "group": "OH", "length_ang": 1.643, "bond_order": 0.75, "charge": -0.91, "hydrogen_bonds_accepted": 0, "angle_from_the_leaving_atom": 94}, {"atoms": "Si5–O7", "group": "OH", "length_ang": 1.637, "bond_order": 0.76, "charge": -0.93, "hydrogen_bonds_accepted": 0, "angle_from_the_leaving_atom": 99}, {"atoms": "Si5–O8", "group": "OH", "length_ang": 1.634, "bond_order": 0.77, "charge": -0.93, "hydrogen_bonds_accepted": 0, "angle_from_the_leaving_atom": 100}, {"atoms": "Si5–O12", "group": "OH₂", "length_ang": 2.22, "bond_order": 0.23, "charge": -0.71, "hydrogen_bonds_accepted": 0, "angle_from_the_leaving_atom": 177}], "other_changing_bonds": [{"atoms": "O4–H18", "length_ang": 1.051, "bond_order": 0.6}, {"atoms": "O11–H18", "length_ang": 1.459, "bond_order": 0.22}], "other_imaginary_modes_counted_as_real_per_cm": ["31i"]}, {"point": "intermediate 1", "what": "an adduct", "molecules": "AsSiH₈O₇⁺ + 3 H₂O", "free_energy_at_25_C_kJ_per_mol": {"ωB97M-V": 72.2, "PBE0-D3(BJ)": 75.4, "r²SCAN-D4": 72.2, "LC-ωPBE-D3(BJ)": 78.1, "ωB97M-V in C-PCM": 73.6}, "energy_without_thermal_terms_by_ωB97M-V_kJ_per_mol": -0.9, "centre": "Si5", "centre's_charge": 1.88, "centre's_neighbours": [{"atoms": "Si5–O4", "group": "OH(As), which leaves", "length_ang": 1.787, "bond_order": 0.5, "charge": -0.79, "hydrogen_bonds_accepted": 0}, {"atoms": "Si5–O6", "group": "OH", "length_ang": 1.648, "bond_order": 0.74, "charge": -0.91, "hydrogen_bonds_accepted": 0, "angle_from_the_leaving_atom": 92}, {"atoms": "Si5–O7", "group": "OH", "length_ang": 1.64, "bond_order": 0.75, "charge": -0.93, "hydrogen_bonds_accepted": 0, "angle_from_the_leaving_atom": 97}, {"atoms": "Si5–O8", "group": "OH", "length_ang": 1.637, "bond_order": 0.76, "charge": -0.93, "hydrogen_bonds_accepted": 0, "angle_from_the_leaving_atom": 98}, {"atoms": "Si5–O12", "group": "OH₂", "length_ang": 2.09, "bond_order": 0.28, "charge": -0.69, "hydrogen_bonds_accepted": 0, "angle_from_the_leaving_atom": 178}]}, {"point": "saddle 2", "what": "Between the two ends of its descents, Si5–O4 breaks and H26 moves from O12 to O10.", "unstable_mode_per_cm": "401i", "that_mode_mostly_changes": ["O12–H26", "O10–H26"], "free_energy_at_25_C_kJ_per_mol": {"ωB97M-V": 78.0, "PBE0-D3(BJ)": 73.9, "r²SCAN-D4": 69.8, "LC-ωPBE-D3(BJ)": 78.2, "ωB97M-V in C-PCM": 76.5}, "energy_without_thermal_terms_by_ωB97M-V_kJ_per_mol": 8.6, "centre": "Si5", "centre's_charge": 1.88, "centre's_neighbours": [{"atoms": "Si5–O4", "group": "OH(As), which leaves", "length_ang": 1.994, "bond_order": 0.36, "charge": -0.77, "hydrogen_bonds_accepted": 0}, {"atoms": "Si5–O6", "group": "OH", "length_ang": 1.674, "bond_order": 0.68, "charge": -0.88, "hydrogen_bonds_accepted": 1, "angle_from_the_leaving_atom": 84}, {"atoms": "Si5–O7", "group": "OH", "length_ang": 1.656, "bond_order": 0.71, "charge": -0.89, "hydrogen_bonds_accepted": 1, "angle_from_the_leaving_atom": 88}, {"atoms": "Si5–O8", "group": "OH", "length_ang": 1.645, "bond_order": 0.76, "charge": -0.92, "hydrogen_bonds_accepted": 0, "angle_from_the_leaving_atom": 88}, {"atoms": "Si5–O12", "group": "OH", "length_ang": 1.764, "bond_order": 0.53, "charge": -0.79, "hydrogen_bonds_accepted": 1, "angle_from_the_leaving_atom": 179}], "other_changing_bonds": [{"atoms": "O10–H26", "length_ang": 1.167, "bond_order": 0.46}, {"atoms": "O12–H26", "length_ang": 1.247, "bond_order": 0.38}]}, {"point": "the products' complex", "molecules": "SiH₄O₄ + AsH₃O₃ + H₃O⁺ + 2 H₂O", "energy_without_thermal_terms_by_ωB97M-V_kJ_per_mol": -42.8, "centre": "Si5", "centre's_charge": 1.96, "centre's_neighbours": [{"atoms": "Si5–O4", "group": "OH(As), which leaves", "length_ang": 4.775, "bond_order": 0, "charge": -0.81, "hydrogen_bonds_accepted": 1}, {"atoms": "Si5–O6", "group": "OH", "length_ang": 1.626, "bond_order": 0.78, "charge": -0.93, "hydrogen_bonds_accepted": 0}, {"atoms": "Si5–O7", "group": "OH", "length_ang": 1.632, "bond_order": 0.75, "charge": -0.92, "hydrogen_bonds_accepted": 1}, {"atoms": "Si5–O8", "group": "OH", "length_ang": 1.653, "bond_order": 0.69, "charge": -0.88, "hydrogen_bonds_accepted": 1}, {"atoms": "Si5–O11", "group": "OH", "length_ang": 1.633, "bond_order": 0.76, "charge": -0.91, "hydrogen_bonds_accepted": 0}]}], "barrier": {"range_over_the_methods_kJ_per_mol": 6.6, "that_range_as_percent_of_ωB97M-V's_barrier": 8, "by_ωB97M-V_it_runs": "from the separate reactants to saddle 2", "its_parts_by_ωB97M-V_kJ_per_mol": {"energy_in_a_vacuum": -57.2, "the_continuum": 65.9, "zero_point_energy": 8.4, "thermal_enthalpy": -6.5, "minus_T_times_entropy": 67.5}}, "rates": [{"celsius": 25, "barrier_by_ωB97M-V_kJ_per_mol": 78.0, "log10_of_the_rate_per_second_with_1_mol_per_L_of_etchant": {"ωB97M-V": -0.9, "PBE0-D3(BJ)": -0.4, "r²SCAN-D4": 0.1, "LC-ωPBE-D3(BJ)": -1.0, "ωB97M-V in C-PCM": -0.6}, "log10_of_the_dilute_rate_constant_from_the_separate_reactants_by_ωB97M-V_L_per_mol_s": -0.9}, {"celsius": 80, "barrier_by_ωB97M-V_kJ_per_mol": 90.1, "log10_of_the_rate_per_second_with_1_mol_per_L_of_etchant": {"ωB97M-V": -0.5, "PBE0-D3(BJ)": 0.0, "r²SCAN-D4": 0.5, "LC-ωPBE-D3(BJ)": -0.5, "ωB97M-V in C-PCM": -0.2}}, {"celsius": 160, "barrier_by_ωB97M-V_kJ_per_mol": 107.5, "log10_of_the_rate_per_second_with_1_mol_per_L_of_etchant": {"ωB97M-V": 0.0, "PBE0-D3(BJ)": 0.5, "r²SCAN-D4": 0.9, "LC-ωPBE-D3(BJ)": 0.0, "ωB97M-V in C-PCM": 0.2}}], "net_reaction": {"about": "That bond's reaction with the neutral reagent, between separate molecules in the continuum with no explicit water, each at 1 mol/L but for water, which is pure. Against eight measured equilibria, ωB97M-V's net reactions are 28 kJ/mol (109%) too favourable for the four in which HF replaces a borate's OH, and 6 (47%) off on average for the rest.", "smiles": "O + O[As](O)O[Si](O)(O)O >> O[As](O)O + O[Si](O)(O)O", "free_energy_at_25_C_kJ_per_mol": {"ωB97M-V": -7.1, "PBE0-D3(BJ)": -7.9, "r²SCAN-D4": -9.6, "LC-ωPBE-D3(BJ)": -6.8, "CCSD(T)": -7.4, "ωB97M-V in C-PCM": -6.6}, "energy_without_thermal_terms_by_ωB97M-V_kJ_per_mol": 17.4}, "other_saddles_or_held_points": {"about": "These are the structures' own B3LYP-D4 energies, with no thermal terms, above the reactants' complex. None is on the paths above.", "list": [{"between": ["the reactants' complex", "an adduct"], "is_a_saddle": true, "energy_kJ_per_mol": 60.3, "changing_bonds_ang": ["Si–O 2.23"]}, {"between": ["the products' complex", "an adduct"], "is_a_saddle": true, "energy_kJ_per_mol": 71.7, "changing_bonds_ang": ["O–Si 2.19"]}, {"between": ["intermediate 1", "an adduct"], "is_a_saddle": true, "energy_kJ_per_mol": 83.6, "changing_bonds_ang": ["O–H 1.16", "O–H 1.25"]}, {"between": ["an adduct", "an adduct"], "is_a_saddle": true, "energy_kJ_per_mol": 97.0, "changing_bonds_ang": ["O–H 1.21", "O–H 1.20"]}, {"between": ["the products' complex", "an adduct"], "is_a_saddle": true, "energy_kJ_per_mol": 102.1, "changing_bonds_ang": ["O–Si 2.00", "O–H 1.25", "O–H 1.18"]}]}, "starts_in_the_search": 9127, "series": ["Si(OH)₃ bound to a glass's dopant through O, in which what changes is the group that leaves", "Si(OH)₃–OAs(OH)₂ with each etchant"], "structures_ang": {"the separate cluster": ["O 0.049 -1.047 -2.097", "As 0.842 -1.771 -0.640", "O -0.822 -2.113 0.030", "O 1.119 -0.210 0.265", "Si 0.146 1.075 0.567", "O 0.611 1.853 1.927", "O 0.305 2.257 -0.554", "O -1.400 0.542 0.675", "H 0.718 -0.869 -2.780", "H -0.749 -2.707 0.797", "H 0.531 1.386 2.773", "H 0.147 2.025 -1.481", "H -1.497 -0.423 0.518"], "the reactants' complex": ["O 0.199 2.509 0.640", "As 0.777 1.603 2.141", "O 2.334 0.941 1.459", "O -0.063 0.107 1.664", "Si -1.553 -0.573 1.596", "O -1.329 -2.128 1.155", "O -2.330 -0.511 3.032", "O -2.541 0.242 0.586", "O 2.190 -0.337 -0.923", "O 0.453 1.405 -1.667", "O -1.546 -0.197 -1.960", "O 0.123 -2.188 -1.149", "H 0.391 3.460 0.719", "H 3.089 1.492 1.731", "H -0.772 -2.274 0.349", "H -1.884 -0.855 3.820", "H -2.331 0.161 -0.373", "H -1.048 -1.047 -1.853", "H 3.045 -0.411 -1.376", "H 2.372 0.060 -0.032", "H 1.196 0.725 -1.483", "H -0.385 0.849 -1.843", "H -2.032 -0.253 -2.797", "H 0.323 1.892 -0.777", "H 0.949 -1.657 -1.067", "H 0.371 -3.014 -1.593"], "saddle 1": ["O -0.615 2.050 1.309", "As 0.027 2.314 -0.324", "O -1.624 2.744 -0.915", "O -0.096 0.457 -0.868", "Si -1.340 -0.773 -0.659", "O -0.885 -1.616 -1.993", "O -2.660 0.189 -0.755", "O -0.911 -1.378 0.797", "O 0.902 0.031 2.281", "O 3.354 0.285 1.056", "O 2.224 -0.378 -1.335", "O -2.876 -2.367 -0.487", "H -0.031 1.413 1.803", "H -1.571 3.138 -1.804", "H -1.327 -2.466 -2.132", "H -2.484 1.146 -0.894", "H -0.218 -0.896 1.312", "H 0.867 0.108 -1.107", "H 1.818 0.098 1.918", "H 0.995 -0.202 3.217", "H 4.074 -0.284 1.374", "H 3.706 1.189 1.106", "H 2.737 -0.130 -0.525", "H 2.651 0.082 -2.075", "H -2.948 -2.687 0.428", "H -3.768 -2.069 -0.730"], "intermediate 1": ["O -0.618 2.058 1.317", "As 0.009 2.301 -0.327", "O -1.645 2.738 -0.906", "O -0.128 0.449 -0.853", "Si -1.383 -0.807 -0.642", "O -0.893 -1.595 -2.004", "O -2.681 0.192 -0.728", "O -0.898 -1.387 0.810", "O 0.915 0.043 2.279", "O 3.369 0.282 1.054", "O 2.207 -0.403 -1.324", "O -2.811 -2.322 -0.465", "H -0.033 1.419 1.805", "H -1.597 3.127 -1.798", "H -1.285 -2.464 -2.166", "H -2.489 1.144 -0.870", "H -0.204 -0.888 1.305", "H 0.822 0.097 -1.090", "H 1.832 0.112 1.917", "H 1.007 -0.192 3.214", "H 4.081 -0.299 1.369", "H 3.734 1.180 1.104", "H 2.726 -0.145 -0.523", "H 2.631 0.045 -2.072", "H -2.992 -2.567 0.459", "H -3.676 -2.121 -0.863"], "saddle 2": ["O -1.662 1.015 2.422", "As 0.034 1.496 2.680", "O 0.660 -0.216 2.839", "O 0.442 1.566 0.852", "Si 0.036 0.343 -0.671", "O -1.561 0.625 -0.256", "O 0.777 -0.874 0.173", "O 0.839 1.387 -1.656", "O 1.713 3.625 -0.192", "O -1.301 -2.926 -1.931", "O 0.135 -3.542 0.110", "O -0.310 -0.729 -2.027", "H -1.818 0.806 1.464", "H 1.509 -0.209 3.316", "H -2.210 0.123 -0.770", "H 0.905 -0.709 1.135", "H 1.196 2.227 -1.307", "H 0.923 2.411 0.620", "H 2.644 3.788 0.033", "H 1.290 4.498 -0.226", "H -0.836 -3.310 -1.108", "H -2.252 -2.875 -1.731", "H -0.337 -3.753 0.931", "H 0.414 -2.597 0.203", "H -0.367 -0.323 -2.905", "H -0.863 -1.846 -1.999"], "the products' complex": ["O 0.603 -0.502 -2.031", "As 1.251 1.193 -2.404", "O -0.130 2.104 -1.655", "O 2.169 1.362 -0.857", "Si -2.171 -0.132 0.460", "O -1.871 -0.857 -0.964", "O -1.368 1.285 0.567", "O -1.650 -0.995 1.770", "O 1.768 -2.098 -0.112", "O 1.193 1.376 1.717", "O -3.787 -0.008 0.658", "O 0.984 -1.112 2.096", "H 0.616 -1.025 -2.853", "H -0.751 2.387 -2.349", "H -0.976 -0.735 -1.370", "H -0.943 1.624 -0.267", "H -2.165 -1.764 2.060", "H 2.732 -2.081 -0.217", "H 1.156 -0.084 1.999", "H 1.411 -1.502 -0.816", "H 1.614 1.420 0.825", "H 0.241 1.503 1.512", "H 3.079 1.036 -0.970", "H -4.326 0.328 -0.074", "H -0.016 -1.186 2.055", "H 1.336 -1.539 1.219"]}, "run_times": ["search by a learned potential (OrbMol-v2) plus a model of solvation (26 atoms): 583 s on 32 vCPUs (AMD EPYC).", "convergence of saddles, with the descents to their ends, by B3LYP-D4 in C-PCM water, in PySCF, 7 runs (26 atoms): 402 to 790 s each on 8 vCPUs (AMD EPYC, Intel Xeon).", "relaxation of the lowest candidates by B3LYP-D4 in C-PCM water, in PySCF, 4 runs (26 atoms): 125 to 607 s each on 8 vCPUs (AMD EPYC, Intel Xeon).", "vibrations by B3LYP-D4 in C-PCM water, in PySCF, 6 runs (13 to 26 atoms): 223 to 1,246 s each on 16 vCPUs (AMD EPYC, Intel Xeon).", "def2-TZVPD single points in PySCF, in four functionals in SMD water, and in ωB97M-V also in C-PCM and a vacuum, 8 runs (26 atoms): 486 to 944 s each on 8 vCPUs (AMD EPYC, Intel Xeon).", "search by a learned potential (OrbMol-v2) plus a model of solvation, 3 runs (13 atoms): 99 to 310 s each on 16 vCPUs (AMD EPYC, Intel Xeon).", "relaxation of the lowest candidates by B3LYP-D4 in C-PCM water, in PySCF, 5 runs (3 to 13 atoms): 17 to 350 s each on 4 vCPUs (AMD EPYC).", "vibrations by B3LYP-D4 in C-PCM water, in PySCF, 4 runs (3 to 13 atoms): 7 to 149 s each on 4 vCPUs (AMD EPYC, Intel Xeon).", "search by a learned potential (OrbMol-v2) plus a model of solvation, 3 runs (3 to 9 atoms): 10 to 208 s each on 4 vCPUs (AMD EPYC).", "def2-TZVPD single points in PySCF, in four functionals in SMD water, and in ωB97M-V also in C-PCM and a vacuum, 5 runs (3 to 13 atoms): 18 to 234 s each on 4 vCPUs (AMD EPYC, Intel Xeon)."]}